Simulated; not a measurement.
{"formula": "Zr2Co3Cu", "space_group": "P6_3/mmc", "property": "magnetocrystalline anisotropy and orbital moments", "method": {"name": "r²SCAN with spin–orbit coupling, in the projected form, by second variation, summed by tetrahedra, without the spins' canting", "program": "dft", "known_error": "On 20 ferromagnetic metals in our tests, given their measured structures and orders, it had the measured easy direction for 16 and the anisotropy constant within a factor of two for 10, but another order can reverse its sign. r²SCAN has no unique form for spins that can tilt. On 60 random magnets with small cells, in the DFT code but with smearing, older PAW data and coarser k-meshes, the spin–orbit part in its multicollinear form, which we trust less, differed from the projected form's by a median of 21%, and had the other sign for 6."}, "notes": ["The anisotropy is for 0 K, and includes the dipolar energy. We haven't tested the orbital moments against measurements.", "The remaining notes are on the crystal's structure and ground state.", "r²SCAN puts the magnetic metals Cr, Fe and Co too low in energy beside many of their compounds, so one that has been made can seem unstable, most of all where that element is among its competing phases.", "r²SCAN can give a metal moments that are too large, or that the real one lacks, and can choose the wrong order."], "structure": {"cell": {"a": 4.876, "c": 8.329}, "sites": [["Zr", "4f", "1/3", "2/3", 0.0696], ["Co", "6h", 0.8302, 0.6604, 0.25], ["Cu", "2a", 0, 0, 0]], "relaxed_in": "r²SCAN", "starting_structure": "a calculated one from the Alexandria database"}, "values": {"anisotropy_constant_MJ_per_m3": -0.73, "anisotropy_energy_meV_per_magnetic_atom": -0.13, "easy_plane_at_right_angles_to": "c", "direction_is_clear_of_the_k_point_error": true, "field_that_turns_it_out_of_the_plane_T": 4.0, "spin_magnetisation_T": 0.46, "orbital_moments_μB": {"spins along c": {"Zr": -0.011, "Co": 0.07}, "spins along a": {"Zr": -0.02, "Co": 0.081}}}, "ground_state": {"method": "r²SCAN", "program": "dft", "energy_above_hull_meV_per_atom": 61, "magnetic_order": "ferromagnetic"}, "notes_on_the_results": {"notes": ["Spin–orbit coupling is added to the collinear state by second variation. In r²SCAN the spin moments within atomic spheres are Zr −0.34, Co 1.62 μB. The magnetic atoms are taken to be those of Co.", "The spins lie in the plane at right angles to c. Along c they cost 0.130 meV per magnetic atom more, so K = −0.73 MJ/m³, to within about 0.03 from the k-points and how they are summed.", "In meV per magnetic atom, the energy along a less that along c is made of −0.115 from spin–orbit coupling in second variation with smearing, +0.009 from removing the smearing and −0.024 from the dipolar fields between the atoms (without a sample's shape). Half the change in each element's spin–orbit energy is Zr −0.035, Co −0.092, Cu +0.008. That splits what two elements cause together equally between them, and would add up to the first part if second order were exact.", "Orbital moments are means over a site's atoms, projected on orthogonalised (Löwdin) atomic orbitals, in second variation, and positive where parallel to the atom's spin.", "As a magnet it has no easy axis, and so no magnetic hardness.", "The dipolar part is summed over the spin density of the run without spin–orbit coupling. It leaves out each atom's field on itself, taking an atom to be all the points that lie nearest to it. With touching spheres as the atoms, it would be −0.023 meV per magnetic atom, in place of −0.024.", "In its projected form, r²SCAN sees the spin density only along the direction that is being tested, so a tilt of the spins away from that direction has no exchange field. Symmetry lets the spins cant when they lie along some of these directions. The projected form leaves out the energy of that canting, which can exceed the whole anisotropy, and reverse its sign.", "The finest k-mesh has 2,560 points. The directions' energies are summed on it by tetrahedra, which have no smearing but converge more slowly with the k-mesh. The density, the spin and orbital moments and the elements' shares have a Gaussian smearing of 0.1 eV. The PAW data and the cutoff, of 561 eV, are the defaults of the DFT code."]}, "run_times": {"this_property": ["r²SCAN single point (12 atoms, 320 k-points, spin-polarised): 21 s on 4 vCPUs (Intel Xeon).", "NumPy and SciPy, dipolar sum over the spin density: 5 s on 4 vCPUs (Intel Xeon).", "r²SCAN single point with force-theorem magnetic anisotropy, continued from the converged state (12 atoms, 320 k-points, 2,560-point k-mesh for the non-self-consistent bands, spin-polarised): 3.8 min on 4 vCPUs (Intel Xeon).", "Together these used 17 vCPU-minutes."]}}